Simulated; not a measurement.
{"property": "migration barrier of a dopant or an impurity", "host": "ZrO2", "host_structure": "monoclinic", "guest": "S", "defect": "interstitial S", "charge": 2, "unpaired_electrons": 0, "choice_of_charge": "A rough first look in r²SCAN tried the charges +2, 0 and −2. This one was taken as the lowest of those over part of the gap. It needn't be the stable one at a given Fermi level.", "definition": "The highest point of the lowest path that was found on which the guest can travel without end in at least one direction, counted from the defect's lowest form (a form is a relaxed local minimum), at a fixed charge and spin. As for diffusion in equilibrium, the path needn't pass through that form, though a guest that starts there has to get out of it first. The guest may take a host atom's site while that atom stays beside it (within 3.3 Å for the lowest form, unless the path has a lower one, and about 4.7 Å on the way, or 0.3 Å more in the larger cell). It leaves out the energy to form the defect, and any trapping at others.", "method": "Plane-wave PAW DFT in our DFT code, on the host's r²SCAN lattice, with the supercell fixed and all atoms free. Forms were relaxed from many starts and joined by climbing-image elastic bands, in r²SCAN at 420 eV, in 96 sites with one mean-value k-point. The search then went on from its low forms and hops in 240 sites with the Γ point. In all it took 161 relaxations and 130 bands in r²SCAN. r²SCAN's barrier is from single points on the deciding structures, at 520 eV with one mean-value k-point. HSE06's adds to each of those the change from r²SCAN to HSE06 in the 96-site cell, where both relaxed the forms and the bands. HSE06 had no search of its own. The barrier has no spin polarisation. Single points at 420 eV, with the searches' k-points, then tested the lowest form and the highest saddle against r²SCAN's triplet and, if that lay under 2.5 eV above, against a start with opposite spins. Warnings about magnetism can come from those. A charged cell has a uniform background, and no correction, which would nearly cancel in a barrier. There is no zero-point, thermal, spin–orbit or added dispersion term.", "known_errors": "Against measured barriers of interstitials, r²SCAN missed 13 in covalent semiconductors, mostly silicon, by 0.11 eV on average (at worst 0.75 too low); 5 of H, Li and He in TiO₂, SnO₂ and In₂O₃ by 0.42 eV on average (at worst 1.15 too low); and 10 loosely measured ones, most in nitrides, by 0.43 eV on average (at worst 1.15 too low). HSE06 did about as well. None was of a halogen or in HfO₂, ZrO₂ or Al₂O₃, and a measured barrier can include trapping or be along a harder direction. The search can miss a lower form or path. A second one, with other random starts and twice the effort, moved 3 of 97 barriers by over 0.1 eV. VASP, on the same structures, came within 0.02 eV of 18 r²SCAN barriers of closed-shell defects in hosts with a gap, on average, and 0.11 at worst.", "migration_barrier_eV": {"r2SCAN": 2.39, "HSE06": 2.32}, "r2SCAN_barrier_is_for_travel": "within the (1 0 0) plane", "directions": {"about": "These are r²SCAN's as relaxed, and those by extent count from form A. Directions and planes are in the conventional cell, and stand for their equivalents, which together may span more dimensions than one path does. All but the lowest had a lighter search, and so are upper bounds.", "r2SCAN_barriers_by_extent_of_travel_eV": {"within the (1 0 0) plane": 2.39, "in all three dimensions": 3.03}}, "path": {"about": "Structures and energies here are r²SCAN's as relaxed, before the final single points, and energies count from form A. A letter stands for all of a form's copies by symmetry, and a hop may be taken either way. Up to five of the lowest forms are listed, with those on the path. Other atoms than those named may lie well off their sites.", "forms": {"A": {"r2SCAN_energy_eV": 0.0, "is": "S between the sites. Nearest to the guest are 2 O at 1.65 to 1.67 Å."}, "B": {"r2SCAN_energy_eV": 0.88, "is": "S between the sites. Nearest to the guest are 2 O at 1.62 to 1.64 Å."}, "C": {"r2SCAN_energy_eV": 1.35, "is": "S between the sites, with a displaced Zr atom 2.6 Å from it. Nearest to the guest are 2 O at 1.60 to 1.64 Å."}, "D": {"r2SCAN_energy_eV": 1.36, "is": "S between the sites, with a displaced Zr atom 2.6 Å from it. Nearest to the guest are 2 O at 1.59 to 1.61 Å."}, "E": {"r2SCAN_energy_eV": 1.41, "is": "S between the sites, with a displaced Zr atom 2.6 Å from it. Nearest to the guest are 2 O at 1.61 to 1.62 Å."}, "F": {"r2SCAN_energy_eV": 1.56, "is": "S between the sites, with a displaced Zr atom 2.5 Å from it. Nearest to the guest are 2 O at 1.58 to 1.65 Å."}, "G": {"r2SCAN_energy_eV": 1.79, "is": "S between the sites. Nearest to the guest are 2 O at 1.64 to 1.67 Å and 1 O at 2.09 Å."}}, "hops": [{"hop": 1, "between": ["A", "F"], "largest_moves": "S by 1.7 Å and Zr by 1.6 Å", "r2SCAN_energies_along_it_eV": [0.0, 0.11, 1.13, 2.34, 2.22, 2.04, 1.56]}, {"hop": 2, "between": ["E", "F"], "largest_moves": "O by 0.6 Å and S by 0.5 Å", "r2SCAN_energies_along_it_eV": [1.41, 1.44, 1.53, 1.66, 1.56]}, {"hop": 3, "between": ["C", "E"], "largest_moves": "S by 0.9 Å and O by 0.8 Å", "r2SCAN_energies_along_it_eV": [1.35, 1.56, 2.39, 1.67, 1.41], "is_the_highest": true}, {"hop": 4, "between": ["G", "C"], "largest_moves": "O by 0.7 Å and S by 0.7 Å", "r2SCAN_energies_along_it_eV": [1.8, 2.06, 1.78, 1.43, 1.35]}, {"hop": 5, "between": ["A", "G"], "largest_moves": "S by 2.1 Å and Zr by 1.4 Å", "r2SCAN_energies_along_it_eV": [0.0, 0.47, 0.96, 1.07, 1.51, 1.75, 2.21, 1.97, 1.8]}], "a_sequence_of_hops_that_repeats": [1, 2, 3, 4, 5], "at_the_highest_saddle": "Nearest to the guest are 2 O at 1.61 to 1.63 Å."}, "r2SCAN_as_relaxed_by_sites_in_the_supercell_eV": {"96": 2.46, "240": 2.39, "96, for the larger cell's form and saddle": 2.46}, "structures": {"about": "The cells are the host's r²SCAN ones. The atoms are those within 4.5 Å of the guest, in Å from it, as r²SCAN relaxed them. The saddle needn't lie beside the lowest form.", "space_group": "P2_1/c (14)", "conventional_cell_ang": [[5.154, 0.0, 0.0], [0.0, 5.226, 0.0], [-0.872, 0.0, 5.259]], "supercell_ang": [[-3.41, 10.451, -10.518], [3.41, 10.451, 10.518], [14.59, 0.0, 5.259]], "lowest_form": ["S 0.00 0.00 0.00", "O 0.31 -1.50 -0.61", "O -0.07 0.85 -1.44", "O -0.02 -0.88 2.06", "O -0.55 1.96 1.09", "Zr 2.01 -0.04 -1.41", "Zr -1.80 0.30 1.79", "O -2.44 -1.23 0.36", "O 2.47 1.44 0.05", "Zr 1.28 -2.38 1.38", "O 2.78 -1.18 0.29", "Zr -1.34 2.64 -0.84", "O -2.84 1.37 0.12", "O -1.92 -1.25 -2.28", "Zr -1.41 -2.82 -0.90", "O 0.97 -0.75 -3.17", "Zr 1.25 2.97 1.31", "O 1.88 1.43 2.68", "O -0.48 -3.40 0.98", "O 0.50 3.53 -0.66", "Zr -0.83 0.27 -3.55", "O -2.30 1.46 -2.50", "Zr -3.52 -0.12 -1.30", "O -0.95 0.96 3.64", "Zr 3.50 0.35 1.72", "O 2.36 -1.25 2.94", "Zr 0.80 -0.11 3.95", "O 2.82 1.46 -2.57", "O -2.81 -1.22 2.98", "O 3.36 -1.27 -2.34", "O 2.30 -3.83 0.10", "O -0.07 -4.17 -1.62"], "highest_saddle": ["S 0.00 0.00 0.00", "O 0.88 -0.19 1.34", "O -1.43 -0.71 0.31", "Zr 1.14 0.68 -2.12", "O -1.13 2.29 0.57", "O 2.14 1.42 -0.55", "O 1.66 -1.24 -1.72", "O -0.70 -0.60 -2.60", "Zr -0.19 -1.97 2.00", "Zr -2.45 0.95 1.47", "O -0.39 2.01 -2.30", "Zr -1.92 -2.23 -1.33", "Zr 2.85 0.89 1.41", "O -0.79 -3.23 0.37", "O -1.72 -0.65 2.85", "O 1.60 2.38 2.04", "O -3.16 1.51 -0.53", "Zr -1.97 3.05 -1.21", "O -1.27 1.91 3.09", "O 1.60 -2.86 2.09", "O 3.86 -0.72 0.15", "Zr -0.14 3.53 1.81", "O 0.58 -1.20 3.82", "O -0.33 -3.33 -2.29", "O -3.61 -1.09 -1.57", "Zr 0.75 -1.94 -3.56", "Zr 3.30 -2.26 -1.30", "O -4.13 -0.23 1.11", "Zr -1.58 0.86 -3.92", "O 2.07 -3.75 -0.58", "O 2.32 2.20 -3.05", "O 1.85 -0.14 -4.02", "O 3.41 -0.63 2.78"]}, "warnings_in_any_run_including_those_set_aside": {"cutoff_below_recommended": "The cutoff of 420 eV is below the recommended 500 eV.", "neb_end_point": "The last end point is at least 0.028 eV higher than another geometry on the same side of the energy maximum, so the barrier from this end point is underestimated.", "lost_moment": "An atom or the cell lost its initial magnetic moment."}, "run_times": ["a first look at one charge, with several r²SCAN relaxations side by side, in our DFT code (97 atoms): 354 s on 16 vCPUs (AMD EPYC).", "a stretch of the search, which is many r²SCAN relaxations and elastic bands, in our DFT code, 4 runs (97 to 241 atoms): 1,041 to 6,681 s each on 16 vCPUs (AMD EPYC).", "r²SCAN single point, in our DFT code, 2 runs (97 atoms): 19 to 24 s each on 16 vCPUs (AMD EPYC).", "r²SCAN single point, at the higher cutoff and on the finer mesh, in our DFT code, 4 runs (241 atoms): 59 to 84 s each on 16 vCPUs (AMD EPYC, Intel Xeon).", "relaxations in r²SCAN and then in HSE06, in our DFT code (97 atoms): 104 s on 16 vCPUs (AMD EPYC).", "elastic bands in r²SCAN and then in HSE06, with their ends' relaxations, in our DFT code, 3 runs (97 atoms): 494 to 892 s each on 16 vCPUs (AMD EPYC).", "HSE06 single point, in our DFT code (97 atoms): 65 s on 16 vCPUs (AMD EPYC).", "r²SCAN single points that test a closed shell against spin-polarised states, in our DFT code (241 atoms): 239 s on 16 vCPUs (AMD EPYC).", "r²SCAN and HSE06 single points that test a closed shell against spin-polarised states, in our DFT code, 2 runs (97 atoms): 209 to 224 s each on 16 vCPUs (AMD EPYC)."]}